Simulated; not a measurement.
{"formula": "BaMgO2", "space_group": "P4/nmm", "property": "point defect", "of": {"defect": "Li on Mg's site"}, "method": {"name": "r²SCAN supercell at one k-point, searched from several starting structures in PBEsol, relaxed in VASP, given its energies by single points in our DFT code, corrected for its size, and set against HSE06's band edges", "program": "VASP 6.6.1 for the supercells' structures, with our DFT code for their energies, our DFT code for the band edges and the permittivity, and pydefect 0.10.1 for the correction", "known_error": "Twenty-four acceptors' levels were 0.26 eV from measured ones on average, and mostly too deep, and localised holes were up to 0.8 eV too deep; formation energies were 0.5 eV off for Schottky and Frenkel pairs, nearly all in halides, and a like calculation of neutral oxygen vacancies was 0.8 eV off. All those tests but the oxygen vacancies' had VASP's energies for the supercells, and not our DFT code's. The cells weren't relaxed again in our DFT code, which would usually change the energies only slightly. A capture's relaxation and emission peak are more sensitive to that."}, "notes": ["Charges from +3 to −1 were calculated, in a supercell of 64 atoms whose images lie 11.1 Å apart. There, at one mean-value k-point, away from Γ, VASP relaxed 15 defect structures with PBEsol, and then, with r²SCAN, the best at each charge that the defect held. A relaxation stops, often at its first step in the second functional, once it is predicted to gain under 4 meV more in the first or 8 meV in the second, and that gain is counted. One that runs out of steps may have up to 50 meV left. The size correction (after Kumagai and Oba) uses a static permittivity of 19.3 to 19.4 by axis.", "The remaining notes are on the crystal's structure and ground state.", "The gap in r²SCAN is typically 20 to 30% too narrow, by our tests."], "caution": "Some of these results are doubtful; see the notes after them.", "values": {"host_band_gap_eV": 4.19, "stable_charges": [0, -1], "further_charges_may_be_stable": true, "transition_levels": [{"charges": "0/-1", "above_valence_band_eV": 1.21, "below_conduction_band_eV": 2.98, "kind": "hole localised at the defect"}], "formation_energy_with_fermi_level_at_valence_band_top_eV": {"+1": null, "0": 0.72, "-1": 1.93}, "formation_energy_with_fermi_level_in_mid_gap_eV": -0.17, "growth_for_these_energies": {"favours_the_defect": "most", "chemical_potentials_from_elements_at_0_K_eV": {"Li": -2.42, "Mg": -4.85}, "in_equilibrium_with": ["the phases into which the crystal would decompose, in its place", "O₂ gas at 1000 K and 1 bar", "solid MgO from the Materials Project", "solid Li₂O from the Materials Project"]}, "unpaired_electrons": {"0": 1, "-1": 0}, "capture_of_a_carrier": {"charge_before": 0, "captures": "electron", "zero_phonon_line_eV": 2.98, "relaxation_energy_eV": 0.78, "mean_phonon_energy_meV": 59, "huang_rhys_factor": 13.2, "classical_barrier_to_nonradiative_capture_eV": 1.55, "emission_peak_if_radiative_eV": 2.2, "emission_width_at_300_K_eV": 0.56}}, "structure": {"origin_choice": 2, "cell": {"a": 3.935, "c": 7.799}, "sites": [["Ba", "2c", 0.25, 0.25, 0.3227], ["Mg", "2c", 0.25, 0.25, 0.921], ["O", "2a", 0.75, 0.25, 0], ["O", "2c", 0.25, 0.25, 0.6609]], "relaxed_in": "r²SCAN", "starting_structure": "a calculated one from the Alexandria database"}, "ground_state": {"method": "r²SCAN", "program": "our DFT code", "energy_above_hull_meV_per_atom": 35, "magnetic_order": "none"}, "notes_on_the_results": {"notes": ["Aligned by the mean electrostatic potential, HSE06's valence-band top lies 0.80 eV below r²SCAN's, and its conduction-band bottom 0.25 eV above r²SCAN's, whose gap is 3.14 eV with the supercell's settings. Unless it is said below, a deep level stays put while those edges move, so its depth changes by that edge's shift.", "The formation energies and levels are from single points in our DFT code with r²SCAN, at the same k-point, on the structures that VASP relaxed: the perfect cell's and the defect's at charges of +1, 0 and −1, and also as the trapped hole distorts it. The elements' energies are our DFT code's too, as the chemical potentials are. The structures, the spins, the orbitals that decide which states count and the relaxation that follows a capture are VASP's. So are r²SCAN's own gap and band edges above, and the energy by which the perfect crystal traps a carrier, which therefore compares only roughly with the energies here.", "At the level (0/−1) the hole is localised on and around one O (one with 4 Ba, 1 Li and 3 Mg neighbours). Its energy is taken from the orbital that it empties, in the distorted cell with that orbital filled, since r²SCAN would spread it out, and moves with the valence-band top from r²SCAN to HSE06. It isn't known whether the defect can turn positive, since no starting structure put a second hole into the first one's distortion.", "At a charge of −1, it has 5 O at 2.14 Å, where Mg had 5 O at 2.03 to 2.06 Å. At a charge of 0 the defect has the localised hole. 35% of its orbital is on one O, with 60% in all on three more O, up to 5.5 Å away. The first O's 3 bonds to Mg, of 2.03 Å, lengthen by between 0.05 and 0.08 Å, its bond to Li, of 2.14 Å, lengthens by 0.07 Å, and its 4 bonds to Ba, of 3.02 to 3.20 Å, change by between −0.01 and +0.08 Å.", "At a charge of +1 it or the atoms near it can rearrange, but the best such structure that was found didn't come out stable: it has 5 O at 1.89 to 2.18 Å, where Mg had 5 O at 2.03 to 2.06 Å, and lies 0.3 Å off the site, and one O atom has moved 1.3 Å off its site, and two O have formed a bond of 1.53 Å.", "These energies put the crystal 35 meV per atom above its competing phases of other formulas, so it is taken as level with them, which narrows the chemical potentials' range or fixes them.", "At a charge of 0 the defect can capture an electron from the conduction-band bottom, which frees 2.98 eV. The atoms then move, by 1.5 amu^½ Å in mass-weighted distance, and give 0.78 eV to phonons, so the emission peaks at 2.20 eV. Of that relaxation, 0.37 eV is the correction for the cell's size, mostly for the ions' polarisation beyond it. The motion and its forces are only those within the cell. By the forces that set off that motion, the phonons' mean energy is 59 meV, and so the Huang–Rhys factor is 13. That makes the band 0.50 eV wide at half its height in the cold, and 0.56 eV at 300 K. The two states' parabolas cross 1.6 eV up, which is the classical barrier to capture without light. Any error in HSE06's gap passes into these energies. Stiff modes rule the phonons' mean energy, so the Huang–Rhys factor is a lower bound. In our tests in GaN, this method's emission peaks were 0.15 to 0.9 eV too low.", "By this method a hole also traps itself in the perfect crystal, by 0.67 eV, so no more than the rest of its depth binds it to the defect.", "O₂ is taken as no richer than at 1000 K and 1 bar, and all else is at 0 K. With the Fermi level less than 2.26 eV below the conduction-band bottom its energy is below zero, so it would form until it had pushed the Fermi level back.", "Only the nearest neighbours are listed, so longer bonds may be left out. HSE06 often makes so wide a gap too narrow, by a few tenths of an eV or, in the widest, by over 2 eV, so levels may lie further from one edge or both than is given, and one just inside the true gap may be missed. The edges' error also passes into the formation energies of charged states, and of those with a shallow or localised carrier.", "With two or more holes, this defect may have a lower structure than the search found, since two O atoms can then bond, and not every pair was tried. So the values that this is likeliest to change aren't given, and the others are for the structures that were found."]}, "run_times": {"this_property": ["Our DFT code, r²SCAN single point (8 atoms, 64 k-points): 3 s on 4 vCPUs (AMD EPYC).", "Our DFT code, HSE06 single point with band energies (8 atoms, 75 k-points, bands at 3 k-points): 34 s on 16 vCPUs (Intel Xeon).", "Our DFT code, r²SCAN single point with band energies (8 atoms, 144 k-points, bands at 4 k-points): 4 s on 4 vCPUs (AMD EPYC).", "Our DFT code, r²SCAN DFPT Γ-point phonons, permittivity and Born charges with their ground state (8 atoms, 64 k-points, further k-points of its own for the field's response): 36 s on 4 vCPUs (AMD EPYC).", "pydefect, finite-size charge corrections, 19 runs: 2 to 5 s each on 4 vCPUs, summing to 43 s.", "Our DFT code, r²SCAN single point, 5 runs (64 atoms, 1 k-point): from 34 s (charged cell) to 2.6 min (spin-polarised) on 4 vCPUs (Intel Xeon), summing to 5.4 min.", "Our DFT code, r²SCAN single point with band energies (8 atoms, 144 k-points, bands at 18 k-points): 21 s on 4 vCPUs (Intel Xeon).", "Its runs, timed or not, include those on the perfect crystal, and any on an element, but not those behind its hull of competing phases."]}}